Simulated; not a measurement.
{"formula": "BaCl2·H2O", "space_group": "Pnma", "property": "point defect", "of": {"defect": "interstitial H"}, "method": {"name": "r²SCAN supercell at one k-point, searched from several starting structures in PBEsol, relaxed in VASP, given its energies by single points in our DFT code, corrected for its size, and set against HSE06's band edges", "program": "VASP 6.6.1 for the supercells' structures, with our DFT code for their energies, our DFT code for the band edges and the permittivity, and pydefect 0.10.1 for the correction", "known_error": "Hydrogen's levels were 0.07 eV from measured ones on average in eight semiconductors, though in wide gaps it came out deep where a shallow state is also seen; formation energies were 0.5 eV off for Schottky and Frenkel pairs, nearly all in halides, and a like calculation of neutral oxygen vacancies was 0.8 eV off. All those tests but the oxygen vacancies' had VASP's energies for the supercells, and not our DFT code's. The cells weren't relaxed again in our DFT code, which would usually change the energies only slightly."}, "notes": ["Charges from +1 to −1 were calculated, in a supercell of 72 atoms whose images lie 10.2 Å apart. There, at one mean-value k-point, away from Γ, VASP relaxed eleven defect structures with PBEsol, and then, with r²SCAN, the best at each charge that the defect held. A relaxation stops, often at its first step in the second functional, once it is predicted to gain under 4 meV more in the first or 8 meV in the second, and that gain is counted. One that runs out of steps may have up to 50 meV left. The size correction (after Kumagai and Oba) uses a static permittivity of 7.0 to 11.5 by axis.", "Only its likeliest places were calculated, so a lower one may have been missed. Only the nearest neighbours are listed, so longer bonds may be left out. HSE06 often makes so wide a gap too narrow, by a few tenths of an eV or, in the widest, by over 2 eV, so levels may lie further from one edge or both than is given, and one just inside the true gap may be missed. The edges' error also passes into the formation energies of charged states, and of those with a shallow or localised carrier.", "The remaining notes are on the crystal's structure and ground state.", "The gap in r²SCAN is typically 20 to 30% too narrow, by our tests."], "structure": {"cell": {"a": 11, "b": 4.515, "c": 9.124}, "sites": [["Ba", "4c", 0.1916, 0.25, 0.1013], ["O", "4c", 0.1535, 0.25, 0.5912], ["H", "4c", 0.0824, 0.25, 0.6551], ["H", "4c", 0.1185, 0.25, 0.494], ["Cl", "4c", 0.3783, 0.25, 0.8297], ["Cl", "4c", 0.3967, 0.25, 0.377]], "relaxed_in": "r²SCAN", "starting_structure": "a calculated one from the Materials Project"}, "values": {"host_band_gap_eV": 6.62, "stable_charges": [1, -1], "transition_levels": [{"charges": "+1/-1", "above_valence_band_eV": 3.46, "below_conduction_band_eV": 3.15}], "formation_energy_with_fermi_level_at_valence_band_top_eV": {"+1": -1.31, "0": 2.99, "-1": 5.61}, "formation_energy_with_fermi_level_in_mid_gap_eV": 1.99, "growth_for_these_energies": {"favours_the_defect": "most", "chemical_potentials_from_elements_at_0_K_eV": {"H": -0.71}, "in_equilibrium_with": ["H₂ gas at 1000 K and 1 bar"]}, "opposite_growth": {"chemical_potentials_from_elements_at_0_K_eV": {"H": -1.04}, "in_equilibrium_with": ["O₂ gas at 1000 K and 1 bar", "solid BaCl₂ from the Materials Project", "solid BaCl₂·2H₂O from the Materials Project"], "adds_to_formation_energy_eV": 0.33}}, "ground_state": {"method": "r²SCAN", "program": "our DFT code", "energy_above_hull_meV_per_atom": 1, "magnetic_order": "none"}, "notes_on_the_results": {"notes": ["Aligned by the mean electrostatic potential, HSE06's valence-band top lies 0.56 eV below r²SCAN's, and its conduction-band bottom 0.16 eV above r²SCAN's, whose gap is 5.89 eV with the supercell's settings. Unless it is said below, a deep level stays put while those edges move, so its depth changes by that edge's shift.", "The formation energies and levels are from single points in our DFT code with r²SCAN, at the same k-point, on the structures that VASP relaxed: the perfect cell's and the defect's at charges of +1, 0 and −1. The elements' energies are our DFT code's too, as the chemical potentials are. The structures, the spins and the orbitals that decide which states count are VASP's. So are r²SCAN's own gap and band edges above.", "The level (+1/−1) takes more than one electron at once (negative U), and there the charge 0 lies 0.84 eV higher.", "At a charge of +1, it has 1 O at 1.03 Å, and 2 H atoms have moved 0.8 to 1.0 Å off their sites. At a charge of −1, it has 1 H at 0.75 Å, and one H atom has moved 1.0 Å towards it.", "These energies put the crystal 1 meV per atom above its competing phases of other formulas, which is within the functional's error, so it is taken as level with them, which narrows the chemical potentials' range or fixes them.", "Cl₂, H₂ and O₂ are taken as no richer than at 1000 K and 1 bar, and all else is at 0 K. Steam and hydrogen's other gaseous compounds are counted only as solids at 0 K, so in a crystal that hydrogen reduces easily the true formation energy is higher. With the Fermi level less than 1.31 eV above the valence-band top, or less than 1.00 eV below the conduction-band bottom, its energy is below zero, so it would form until it had pushed the Fermi level back."]}, "run_times": {"this_property": ["Our DFT code, r²SCAN single point (24 atoms, 24 k-points): 13 s on 4 vCPUs (AMD EPYC).", "Our DFT code, HSE06 single point with band energies (24 atoms, 12 k-points, bands at 2 k-points): 88 s on 16 vCPUs (AMD EPYC).", "Our DFT code, r²SCAN single point with band energies (24 atoms, 48 k-points, bands at 4 k-points): 22 s on 4 vCPUs (AMD EPYC).", "Our DFT code, r²SCAN DFPT Γ-point phonons, permittivity and Born charges with their ground state (24 atoms, 24 k-points, further k-points of its own for the field's response): 49 s on 16 vCPUs (AMD EPYC).", "pydefect, finite-size charge corrections, 11 runs: 2 s each on 4 vCPUs (AMD EPYC), summing to 22 s.", "Our DFT code, r²SCAN single point, 4 runs (1 k-point): from 27 s (73 atoms, charged cell) to 54 s (73 atoms, spin-polarised) on 4 vCPUs (Intel Xeon), summing to 2.6 min.", "Its runs, timed or not, include those on the perfect crystal, and any on an element, but not those behind its hull of competing phases."]}}